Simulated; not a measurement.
{"material": "amorphous MgO on SiGe₃", "family": "amorphous insulators on silicon, germanium and other cubic channels", "design": {"channel": "SiGe3", "host": "Mg", "guest": null, "share": 0.4, "nitrogen": 0}, "what": "one periodic stack of amorphous MgO and SiGe₃(001), with two interfaces", "formula": "Mg78Ge64O94Si24", "method": "A stack is periodic, with two abrupt interfaces on SiGe₃(001), and has no native oxide, interlayer, hydrogen or fixed charge. The insulator has just enough extra anions to take the electrons of the faces' cut bonds. The channel is an unstrained, ordered cell of eight atoms, and not a random alloy. The insulator was melted and quenched between the faces by the learned potential PET-MAD, with every mass set to 25 u, under restraints that keep the channel whole, its back bonds free of anions, the anions apart and the film unpolarised. Then r²SCAN relaxed it for up to about eight steps at one k-point, with the channel's inner planes held, and lined up the two sides by the potentials at their atoms. The insulator's edges are medians over 6 cells of the glass alone, which PET-MAD quenched and r²SCAN relaxed. They are from PBE0 with 1/ε∞ of exact exchange, in one snapshot of PET-MAD's zero-point and 300 K vibrations. The channel's edges are HSE06's at r²SCAN's lattice, with the valence edge raised as spin–orbit coupling raises r²SCAN's. The code is our DFT code, but for the channel's lattice and spin–orbit shift and the glass's ε∞, which are VASP's.", "check_against_measurements": {"summary": "This method failed its check, against internal photoemission from one group on 12 channels and photoemission from seven groups on silicon. Between channels, a change in the insulator's conduction edge over the channel's valence edge was 0.68 eV off (root mean square), where 0.5 was allowed and predicting no change gives 0.70. A change of insulator was 0.69 eV off for electrons, against 0.64, and 0.87 for holes, against 0.92. Without silica, both were about twice as far off as predicting no change. Against internal photoemission, the conduction edges of insulators other than silica lay 0.5 eV too low on silicon, on average, and 0.5 eV too high on germanium. Barriers for holes were 0.7 eV too high on average, and Al₂O₃'s and HfO₂'s on silicon 0.9 to 2.3 eV too high. Nine of the alloy channels weren't compared, SiGe among them. The channel's gap, which the barrier for electrons subtracts, is unchecked, as are the density, the permittivity and the bonds.", "properties": {}}, "caveats": ["The potential feels no long-range field, and it sets where the ions near the interface end up, and so the interface's dipole. Melting eight pairs again in r²SCAN moved their mean barriers by up to 0.7 eV, and the standard errors leave that out.", "A stack has a gap if r²SCAN gives it over 0.3 eV at its one k-point. The others are averaged in, and the mean is unsound if they are the majority.", "By our own rule, a cell is partly crystallised if its cations' strongest Bragg peak is over half a perfect crystal's. Glassy ones have 0.15 to 0.4 of it, and some lie between.", "The hybrid's gaps of these glasses can miss those of real films by about 2 eV either way. Silica's is 9.9 eV against a measured 8.9 (Afanas'ev and Stesmans, 2000)."], "this_stack": {"electron_barrier_ev": 2.162, "hole_barrier_ev": 2.681, "r2scan_gap_at_one_k_point_ev": 0.612}, "mean_of_all_stacks": {"electron_barrier_ev": 1.862, "hole_barrier_ev": 2.981, "percent_with_a_gap": 100.0}, "partly_crystallised": false, "strongest_bragg_peak_of_the_cations": 0.238, "mean_atom_of_the_channel_faces": {"bonds_to_insulator_anions": 2.0, "bonds_to_insulator_cations": 0.188, "bonds_along_the_face": 0.0, "share_with_under_four_bonds": 0.062}, "largest_force_left_ev_angstrom": 0.139, "quench_ps": 14.4, "structure_from_learned_potential": {"lattice_angstrom": [[11.229, 0.0, 0.0], [0.0, 11.229, 0.0], [0.0, 0.0, 32.029]], "sites_fractional": [["Ge", 0.0367, 0.0125, 0.43], ["Ge", 0.2321, 0.2384, 0.4324], ["Ge", 0.9765, 0.4935, 0.4376], ["Ge", 0.2694, 0.7603, 0.4374], ["Ge", 0.4874, 0.9889, 0.4487], ["Ge", 0.7742, 0.2613, 0.4334], ["Ge", 0.5433, 0.5115, 0.4378], ["Ge", 0.728, 0.7488, 0.44], ["Ge", 0.3825, 0.1217, 0.3965], ["Ge", 0.3811, 0.6123, 0.3973], ["Ge", 0.8844, 0.1214, 0.3913], ["Ge", 0.866, 0.6328, 0.3942], ["Si", 0.1198, 0.3828, 0.3934], ["Si", 0.1452, 0.8754, 0.3888], ["Si", 0.6415, 0.3789, 0.3904], ["Si", 0.6209, 0.8862, 0.3971], ["Si", 0.2602, 0.0046, 0.3493], ["Si", 0.25, 0.4991, 0.352], ["Si", 0.7488, 0.999, 0.3521], ["Si", 0.7542, 0.5052, 0.3488], ["Ge", 0.0033, 0.2544, 0.3494], ["Ge", 0.0037, 0.7526, 0.3516], ["Ge", 0.5049, 0.2526, 0.3523], ["Ge", 0.5005, 0.7528, 0.3532], ["Ge", 0.1264, 0.1236, 0.3068], ["Ge", 0.3736, 0.3764, 0.3068], ["Ge", 0.1264, 0.6236, 0.3068], ["Ge", 0.3736, 0.8764, 0.3068], ["Ge", 0.6264, 0.1236, 0.3068], ["Ge", 0.8736, 0.3764, 0.3068], ["Ge", 0.6264, 0.6236, 0.3068], ["Ge", 0.8736, 0.8764, 0.3068], ["Ge", 0.0014, 0.9986, 0.262], ["Ge", 0.2486, 0.2514, 0.262], ["Ge", 0.0014, 0.4986, 0.262], ["Ge", 0.2486, 0.7514, 0.262], ["Ge", 0.5014, 0.9986, 0.262], ["Ge", 0.7486, 0.2514, 0.262], ["Ge", 0.5014, 0.4986, 0.262], ["Ge", 0.7486, 0.7514, 0.262], ["Ge", 0.3736, 0.1236, 0.2181], ["Ge", 0.3736, 0.6236, 0.2181], ["Ge", 0.8736, 0.1236, 0.2181], ["Ge", 0.8736, 0.6236, 0.2181], ["Si", 0.1264, 0.3764, 0.2181], ["Si", 0.1264, 0.8764, 0.2181], ["Si", 0.6264, 0.3764, 0.2181], ["Si", 0.6264, 0.8764, 0.2181], ["Si", 0.2486, 0.9986, 0.1753], ["Si", 0.2486, 0.4986, 0.1753], ["Si", 0.7486, 0.9986, 0.1753], ["Si", 0.7486, 0.4986, 0.1753], ["Ge", 0.0014, 0.2514, 0.1753], ["Ge", 0.0014, 0.7514, 0.1753], ["Ge", 0.5014, 0.2514, 0.1753], ["Ge", 0.5014, 0.7514, 0.1753], ["Ge", 0.1264, 0.1236, 0.1315], ["Ge", 0.3736, 0.3764, 0.1315], ["Ge", 0.1264, 0.6236, 0.1315], ["Ge", 0.3736, 0.8764, 0.1315], ["Ge", 0.6264, 0.1236, 0.1315], ["Ge", 0.8736, 0.3764, 0.1315], ["Ge", 0.6264, 0.6236, 0.1315], ["Ge", 0.8736, 0.8764, 0.1315], ["Ge", 0.9971, 0.0015, 0.0834], ["Ge", 0.252, 0.2474, 0.0878], ["Ge", 0.9988, 0.5024, 0.0855], ["Ge", 0.2391, 0.7586, 0.0858], ["Ge", 0.5028, 0.0003, 0.0851], ["Ge", 0.7527, 0.247, 0.0856], ["Ge", 0.501, 0.5019, 0.0884], ["Ge", 0.7509, 0.7481, 0.0844], ["Ge", 0.3693, 0.1201, 0.0416], ["Ge", 0.3687, 0.6269, 0.0476], ["Ge", 0.8644, 0.1201, 0.0359], ["Ge", 0.8783, 0.6246, 0.0381], ["Si", 0.1298, 0.3743, 0.0468], ["Si", 0.12, 0.8806, 0.0377], ["Si", 0.6316, 0.3816, 0.0475], ["Si", 0.6291, 0.8784, 0.041], ["Si", 0.247, 0.0056, 0.9942], ["Si", 0.272, 0.4784, 0.0072], ["Si", 0.7579, 0.972, 0.9902], ["Si", 0.7275, 0.5099, 0.0001], ["Ge", 0.0252, 0.2384, 0.0002], ["Ge", 0.9869, 0.7659, 0.9892], ["Ge", 0.4918, 0.2713, 0.0064], ["Ge", 0.4733, 0.7716, 0.0041], ["Mg", 0.2804, 0.7213, 0.8545], ["Mg", 0.9074, 0.1397, 0.7749], ["O", 0.6097, 0.491, 0.5793], ["Mg", 0.3891, 0.8604, 0.6006], ["Mg", 0.9019, 0.1084, 0.5837], ["Mg", 0.403, 0.0967, 0.556], ["Mg", 0.4856, 0.3689, 0.5892], ["Mg", 0.6957, 0.104, 0.8266], ["O", 0.5406, 0.12, 0.7886], ["Mg", 0.554, 0.6524, 0.5761], ["Mg", 0.0365, 0.9433, 0.7407], ["Mg", 0.5294, 0.8991, 0.6718], ["Mg", 0.3697, 0.3873, 0.7521], ["O", 0.5033, 0.2389, 0.5476], ["O", 0.3848, 0.3937, 0.9908], ["O", 0.0208, 0.2954, 0.9469], ["Mg", 0.2962, 0.2414, 0.6589], ["O", 0.344, 0.4523, 0.5579], ["Mg", 0.8276, 0.3517, 0.8145], ["O", 0.1996, 0.096, 0.6549], ["O", 0.075, 0.2075, 0.7864], ["O", 0.7653, 0.4395, 0.9575], ["Mg", 0.0351, 0.8001, 0.8283], ["Mg", 0.9142, 0.7166, 0.8998], ["Mg", 0.1723, 0.1757, 0.9289], ["O", 0.9281, 0.7291, 0.6355], ["Mg", 0.3874, 0.8956, 0.9298], ["O", 0.7196, 0.496, 0.8052], ["Mg", 0.133, 0.2013, 0.5163], ["Mg", 0.0455, 0.7646, 0.4945], ["O", 0.8642, 0.8783, 0.9835], ["O", 0.1892, 0.3742, 0.6376], ["Mg", 0.2688, 0.982, 0.6946], ["Mg", 0.9871, 0.2514, 0.8687], ["O", 0.244, 0.1907, 0.5645], ["Mg", 0.685, 0.3669, 0.8976], ["Mg", 0.237, 0.4724, 0.6872], ["Mg", 0.9243, 0.0085, 0.8586], ["Mg", 0.3034, 0.66, 0.9366], ["Mg", 0.6609, 0.9455, 0.593], ["O", 0.9624, 0.4647, 0.7903], ["O", 0.4087, 0.7303, 0.5584], ["Mg", 0.5374, 0.3863, 0.6856], ["O", 0.1126, 0.629, 0.5734], ["O", 0.863, 0.1714, 0.8347], ["O", 0.1693, 0.7182, 0.8053], ["Mg", 0.4902, 0.2532, 0.821], ["O", 0.4151, 0.6529, 0.8167], ["Mg", 0.7998, 0.5362, 0.6741], ["Mg", 0.4052, 0.3458, 0.5123], ["Mg", 0.0164, 0.3391, 0.6436], ["Mg", 0.0358, 0.5906, 0.6268], ["O", 0.4455, 0.8999, 0.7947], ["O", 0.7068, 0.7343, 0.7859], ["Mg", 0.426, 0.378, 0.929], ["Mg", 0.1806, 0.0515, 0.5933], ["O", 0.7031, 0.915, 0.6537], ["O", 0.9792, 0.951, 0.7997], ["O", 0.8564, 0.3856, 0.8758], ["Mg", 0.0236, 0.4983, 0.7292], ["Mg", 0.0118, 0.8195, 0.5925], ["Mg", 0.7847, 0.4443, 0.5879], ["O", 0.3648, 0.8946, 0.9931], ["O", 0.5321, 0.4345, 0.4852], ["Mg", 0.3572, 0.8576, 0.5163], ["Mg", 0.6843, 0.4143, 0.7524], ["Mg", 0.6432, 0.1843, 0.7436], ["O", 0.5353, 0.2507, 0.9533], ["Mg", 0.1074, 0.3746, 0.7928], ["O", 0.0059, 0.3403, 0.7044], ["O", 0.3271, 0.1549, 0.823], ["O", 0.0105, 0.5633, 0.9086], ["Mg", 0.2762, 0.613, 0.7766], ["Mg", 0.1108, 0.2082, 0.7265], ["Mg", 0.6804, 0.4589, 0.52], ["Mg", 0.1605, 0.0724, 0.8149], ["O", 0.259, 0.7982, 0.9084], ["Mg", 0.4352, 0.5181, 0.8519], ["O", 0.826, 0.5535, 0.5396], ["Mg", 0.4023, 0.9991, 0.8408], ["O", 0.3893, 0.8577, 0.4529], ["Mg", 0.7949, 0.7245, 0.5367], ["Mg", 0.5559, 0.9681, 0.7557], ["Mg", 0.2045, 0.3602, 0.5762], ["O", 0.2856, 0.2538, 0.7216], ["O", 0.338, 0.7285, 0.7375], ["Mg", 0.3641, 0.1243, 0.7574], ["O", 0.4776, 0.0079, 0.5031], ["O", 0.026, 0.5879, 0.478], ["O", 0.1385, 0.1286, 0.9899], ["O", 0.6118, 0.2251, 0.8673], ["Mg", 0.5763, 0.1184, 0.9163], ["Mg", 0.2784, 0.8573, 0.781], ["O", 0.1206, 0.6064, 0.6814], ["O", 0.9911, 0.9159, 0.4686], ["Mg", 0.5129, 0.7484, 0.7801], ["O", 0.0224, 0.9861, 0.6042], ["O", 0.468, 0.7335, 0.9489], ["Mg", 0.909, 0.2893, 0.5178], ["O", 0.5479, 0.4804, 0.8991], ["O", 0.3876, 0.7911, 0.6558], ["Mg", 0.0241, 0.0641, 0.658], ["O", 0.2576, 0.0196, 0.942], ["Mg", 0.7562, 0.7602, 0.6342], ["O", 0.7315, 0.0239, 0.7617], ["O", 0.2913, 0.9505, 0.5629], ["Mg", 0.8323, 0.2616, 0.6921], ["O", 0.1231, 0.8635, 0.6933], ["O", 0.7557, 0.9518, 0.8485], ["O", 0.8861, 0.6096, 0.7216], ["O", 0.7568, 0.0412, 0.5567], ["Mg", 0.8047, 0.8879, 0.7908], ["Mg", 0.9187, 0.4339, 0.9314], ["O", 0.2776, 0.3074, 0.9118], ["O", 0.762, 0.8196, 0.4861], ["O", 0.7116, 0.1792, 0.4728], ["O", 0.2237, 0.7446, 0.4911], ["O", 0.997, 0.8631, 0.8846], ["O", 0.0843, 0.107, 0.8786], ["O", 0.9228, 0.1975, 0.6358], ["O", 0.7874, 0.2716, 0.7612], ["Mg", 0.9834, 0.7446, 0.6933], ["O", 0.6688, 0.6538, 0.6719], ["O", 0.2143, 0.5389, 0.9668], ["Mg", 0.6013, 0.6265, 0.9303], ["O", 0.7626, 0.3173, 0.5469], ["Mg", 0.7879, 0.0006, 0.7011], ["O", 0.7116, 0.4023, 0.6914], ["O", 0.9048, 0.6732, 0.8356], ["O", 0.7167, 0.7175, 0.8971], ["Mg", 0.1692, 0.4641, 0.9093], ["O", 0.381, 0.3883, 0.8166], ["O", 0.5008, 0.0007, 0.6119], ["O", 0.4095, 0.5057, 0.6979], ["O", 0.9634, 0.0882, 0.7154], ["O", 0.9078, 0.4727, 0.6292], ["O", 0.534, 0.3293, 0.7458], ["Mg", 0.9826, 0.5153, 0.8505], ["O", 0.1093, 0.381, 0.8544], ["Mg", 0.0025, 0.5313, 0.5363], ["Mg", 0.6638, 0.1776, 0.5317], ["O", 0.63, 0.6091, 0.9896], ["O", 0.6781, 0.7706, 0.5797], ["O", 0.5029, 0.9734, 0.8925], ["O", 0.972, 0.1291, 0.5266], ["O", 0.6916, 0.1482, 0.6866], ["Mg", 0.7224, 0.65, 0.8402], ["O", 0.6951, 0.0088, 0.9466], ["O", 0.8746, 0.852, 0.7253], ["Mg", 0.5431, 0.1293, 0.6557], ["O", 0.3016, 0.5611, 0.8873], ["Mg", 0.4773, 0.673, 0.695], ["O", 0.1296, 0.1268, 0.4542], ["Mg", 0.2768, 0.6159, 0.5508], ["Mg", 0.8532, 0.6006, 0.7813], ["Mg", 0.2661, 0.2964, 0.8519], ["O", 0.9424, 0.812, 0.5396], ["Mg", 0.2402, 0.7364, 0.6878], ["O", 0.6433, 0.6214, 0.4596], ["Mg", 0.1546, 0.933, 0.895], ["O", 0.5669, 0.8119, 0.724], ["O", 0.2162, 0.0106, 0.7536], ["Mg", 0.6668, 0.8899, 0.8946], ["O", 0.2009, 0.471, 0.7521], ["O", 0.8803, 0.3711, 0.4601], ["Mg", 0.7292, 0.7453, 0.7225], ["O", 0.2701, 0.2895, 0.4818], ["O", 0.0575, 0.3647, 0.54], ["O", 0.4488, 0.0358, 0.7045], ["O", 0.237, 0.9266, 0.8394], ["Mg", 0.8771, 0.9673, 0.5138], ["O", 0.4642, 0.282, 0.6429]]}, "structure_after_r2scan": {"lattice_angstrom": [[11.229, 0.0, 0.0], [0.0, 11.229, 0.0], [0.0, 0.0, 32.029]], "sites_fractional": [["Ge", 0.0277, 0.0107, 0.4304], ["Ge", 0.2241, 0.2359, 0.4325], ["Ge", 0.9721, 0.4892, 0.4378], ["Ge", 0.2621, 0.7621, 0.4363], ["Ge", 0.4781, 0.9839, 0.4463], ["Ge", 0.7678, 0.2626, 0.4333], ["Ge", 0.5345, 0.5136, 0.4371], ["Ge", 0.722, 0.7487, 0.4387], ["Ge", 0.375, 0.1218, 0.3964], ["Ge", 0.3723, 0.6123, 0.3972], ["Ge", 0.8775, 0.1211, 0.3919], ["Ge", 0.8634, 0.6306, 0.3949], ["Si", 0.1164, 0.381, 0.3937], ["Si", 0.139, 0.8783, 0.3888], ["Si", 0.6361, 0.381, 0.3909], ["Si", 0.618, 0.886, 0.3962], ["Si", 0.2573, 0.0032, 0.3486], ["Si", 0.2468, 0.4967, 0.3513], ["Si", 0.7466, 0.9982, 0.3511], ["Si", 0.7523, 0.5039, 0.3486], ["Ge", 0.0004, 0.252, 0.3495], ["Ge", 0.0017, 0.7505, 0.3514], ["Ge", 0.5029, 0.2514, 0.3521], ["Ge", 0.4973, 0.751, 0.353], ["Ge", 0.1264, 0.1236, 0.3068], ["Ge", 0.3736, 0.3764, 0.3068], ["Ge", 0.1264, 0.6236, 0.3068], ["Ge", 0.3736, 0.8764, 0.3068], ["Ge", 0.6264, 0.1236, 0.3068], ["Ge", 0.8736, 0.3764, 0.3068], ["Ge", 0.6264, 0.6236, 0.3068], ["Ge", 0.8736, 0.8764, 0.3068], ["Ge", 0.0014, 0.9986, 0.262], ["Ge", 0.2486, 0.2514, 0.262], ["Ge", 0.0014, 0.4986, 0.262], ["Ge", 0.2486, 0.7514, 0.262], ["Ge", 0.5014, 0.9986, 0.262], ["Ge", 0.7486, 0.2514, 0.262], ["Ge", 0.5014, 0.4986, 0.262], ["Ge", 0.7486, 0.7514, 0.262], ["Ge", 0.3736, 0.1236, 0.2181], ["Ge", 0.3736, 0.6236, 0.2181], ["Ge", 0.8736, 0.1236, 0.2181], ["Ge", 0.8736, 0.6236, 0.2181], ["Si", 0.1264, 0.3764, 0.2181], ["Si", 0.1264, 0.8764, 0.2181], ["Si", 0.6264, 0.3764, 0.2181], ["Si", 0.6264, 0.8764, 0.2181], ["Si", 0.2486, 0.9986, 0.1753], ["Si", 0.2486, 0.4986, 0.1753], ["Si", 0.7486, 0.9986, 0.1753], ["Si", 0.7486, 0.4986, 0.1753], ["Ge", 0.0014, 0.2514, 0.1753], ["Ge", 0.0014, 0.7514, 0.1753], ["Ge", 0.5014, 0.2514, 0.1753], ["Ge", 0.5014, 0.7514, 0.1753], ["Ge", 0.1264, 0.1236, 0.1315], ["Ge", 0.3736, 0.3764, 0.1315], ["Ge", 0.1264, 0.6236, 0.1315], ["Ge", 0.3736, 0.8764, 0.1315], ["Ge", 0.6264, 0.1236, 0.1315], ["Ge", 0.8736, 0.3764, 0.1315], ["Ge", 0.6264, 0.6236, 0.1315], ["Ge", 0.8736, 0.8764, 0.1315], ["Ge", 0.9939, 0.004, 0.0842], ["Ge", 0.2519, 0.2468, 0.0887], ["Ge", 0.0023, 0.499, 0.087], ["Ge", 0.243, 0.7546, 0.0868], ["Ge", 0.5035, 0.9992, 0.0854], ["Ge", 0.7524, 0.2452, 0.0859], ["Ge", 0.5008, 0.5015, 0.0884], ["Ge", 0.7486, 0.7497, 0.085], ["Ge", 0.3676, 0.1186, 0.0426], ["Ge", 0.3681, 0.6232, 0.0462], ["Ge", 0.864, 0.1205, 0.0346], ["Ge", 0.8664, 0.6059, 0.0403], ["Si", 0.1298, 0.372, 0.0474], ["Si", 0.1313, 0.8886, 0.0411], ["Si", 0.6271, 0.3755, 0.0476], ["Si", 0.6262, 0.8753, 0.0401], ["Si", 0.249, 0.0089, 0.9937], ["Si", 0.2687, 0.4739, 0.007], ["Si", 0.7575, 0.9682, 0.9909], ["Si", 0.7155, 0.5, 0.9988], ["Ge", 0.027, 0.2374, 0.0015], ["Ge", 0.9669, 0.7799, 0.0133], ["Ge", 0.4862, 0.2675, 0.0069], ["Ge", 0.4689, 0.7716, 0.0036], ["Mg", 0.2741, 0.7204, 0.8559], ["Mg", 0.8948, 0.124, 0.7758], ["O", 0.5947, 0.4801, 0.5811], ["Mg", 0.3793, 0.8574, 0.6019], ["Mg", 0.894, 0.0971, 0.5839], ["Mg", 0.3844, 0.0965, 0.5494], ["Mg", 0.4719, 0.357, 0.5909], ["Mg", 0.686, 0.0918, 0.8266], ["O", 0.5319, 0.1045, 0.7912], ["Mg", 0.5424, 0.6427, 0.5796], ["Mg", 0.0277, 0.9314, 0.7412], ["Mg", 0.5217, 0.8885, 0.6726], ["Mg", 0.3545, 0.3789, 0.7534], ["O", 0.4909, 0.2352, 0.5463], ["O", 0.3809, 0.3891, 0.9906], ["O", 0.0201, 0.293, 0.9488], ["Mg", 0.2826, 0.2277, 0.659], ["O", 0.3305, 0.4435, 0.5602], ["Mg", 0.8214, 0.3405, 0.8137], ["O", 0.1955, 0.0777, 0.6536], ["O", 0.0614, 0.1985, 0.7883], ["O", 0.7603, 0.4326, 0.9573], ["Mg", 0.0245, 0.7908, 0.829], ["Mg", 0.8994, 0.7088, 0.8976], ["Mg", 0.1645, 0.1725, 0.9286], ["O", 0.9167, 0.7176, 0.6354], ["Mg", 0.3804, 0.8937, 0.929], ["O", 0.7071, 0.4815, 0.8078], ["Mg", 0.1173, 0.198, 0.5156], ["Mg", 0.0366, 0.7591, 0.4932], ["O", 0.8656, 0.8685, 0.9832], ["O", 0.1753, 0.3611, 0.6381], ["Mg", 0.2631, 0.9625, 0.6936], ["Mg", 0.9825, 0.2405, 0.8651], ["O", 0.2288, 0.1832, 0.5631], ["Mg", 0.6791, 0.3648, 0.8912], ["Mg", 0.2223, 0.4564, 0.6889], ["Mg", 0.9142, 0.9987, 0.8592], ["Mg", 0.296, 0.656, 0.9378], ["Mg", 0.6545, 0.9351, 0.5951], ["O", 0.9516, 0.4561, 0.7908], ["O", 0.3966, 0.7211, 0.561], ["Mg", 0.5214, 0.3743, 0.6875], ["O", 0.0995, 0.6219, 0.5755], ["O", 0.8522, 0.1595, 0.8355], ["O", 0.1603, 0.709, 0.8084], ["Mg", 0.4843, 0.2505, 0.817], ["O", 0.4065, 0.6456, 0.8176], ["Mg", 0.7823, 0.5213, 0.6754], ["Mg", 0.3939, 0.3481, 0.5125], ["Mg", 0.0028, 0.3256, 0.6447], ["Mg", 0.0211, 0.5776, 0.6284], ["O", 0.4386, 0.8863, 0.796], ["O", 0.6957, 0.7206, 0.7861], ["Mg", 0.4223, 0.3668, 0.9282], ["Mg", 0.1721, 0.0408, 0.592], ["O", 0.6988, 0.8988, 0.6557], ["O", 0.9717, 0.942, 0.8006], ["O", 0.8527, 0.3765, 0.8751], ["Mg", 0.0097, 0.4887, 0.7295], ["Mg", 0.0028, 0.8032, 0.5917], ["Mg", 0.7711, 0.4364, 0.589], ["O", 0.3641, 0.8971, 0.9933], ["O", 0.5194, 0.4388, 0.4851], ["Mg", 0.352, 0.8458, 0.5166], ["Mg", 0.6696, 0.4007, 0.7544], ["Mg", 0.6327, 0.1691, 0.7445], ["O", 0.5266, 0.2395, 0.9544], ["Mg", 0.097, 0.3662, 0.7932], ["O", 0.9932, 0.3302, 0.7053], ["O", 0.3159, 0.1498, 0.8203], ["O", 0.9989, 0.5602, 0.9097], ["Mg", 0.2645, 0.6041, 0.7785], ["Mg", 0.0953, 0.1978, 0.7277], ["Mg", 0.6634, 0.4448, 0.5225], ["Mg", 0.1534, 0.0623, 0.8143], ["O", 0.2493, 0.7952, 0.911], ["Mg", 0.4246, 0.512, 0.8527], ["O", 0.81, 0.5437, 0.5395], ["Mg", 0.4011, 0.9986, 0.8389], ["O", 0.3882, 0.8493, 0.4529], ["Mg", 0.7804, 0.716, 0.5356], ["Mg", 0.545, 0.956, 0.7564], ["Mg", 0.1892, 0.3506, 0.5768], ["O", 0.2698, 0.247, 0.7212], ["O", 0.3194, 0.7192, 0.7381], ["Mg", 0.3508, 0.116, 0.7555], ["O", 0.4713, 0.0094, 0.5003], ["O", 0.0172, 0.5821, 0.479], ["O", 0.1381, 0.1257, 0.991], ["O", 0.6025, 0.2204, 0.8666], ["Mg", 0.5745, 0.1136, 0.9158], ["Mg", 0.2717, 0.8479, 0.782], ["O", 0.105, 0.5923, 0.6827], ["O", 0.9817, 0.9116, 0.4683], ["Mg", 0.5081, 0.737, 0.7817], ["O", 0.0154, 0.9715, 0.6025], ["O", 0.4627, 0.732, 0.9488], ["Mg", 0.8931, 0.282, 0.5183], ["O", 0.5412, 0.4741, 0.8992], ["O", 0.3669, 0.7898, 0.658], ["Mg", 0.0192, 0.043, 0.6582], ["O", 0.2558, 0.0198, 0.9421], ["Mg", 0.7459, 0.7454, 0.6338], ["O", 0.7233, 0.0127, 0.7625], ["O", 0.2892, 0.9463, 0.5613], ["Mg", 0.8208, 0.2487, 0.6935], ["O", 0.1059, 0.8536, 0.6922], ["O", 0.7476, 0.9394, 0.8487], ["O", 0.8692, 0.5973, 0.7217], ["O", 0.7464, 0.0307, 0.5574], ["Mg", 0.7963, 0.8744, 0.7903], ["Mg", 0.9126, 0.4239, 0.9306], ["O", 0.2721, 0.3013, 0.9116], ["O", 0.7512, 0.8179, 0.4857], ["O", 0.7067, 0.1872, 0.4744], ["O", 0.2138, 0.746, 0.4892], ["O", 0.9885, 0.8538, 0.8859], ["O", 0.0756, 0.0984, 0.88], ["O", 0.9168, 0.1803, 0.6369], ["O", 0.7751, 0.2592, 0.762], ["Mg", 0.9675, 0.7342, 0.6935], ["O", 0.6546, 0.6412, 0.6707], ["O", 0.2068, 0.5334, 0.9673], ["Mg", 0.5915, 0.6198, 0.9302], ["O", 0.7497, 0.3068, 0.5494], ["Mg", 0.7803, 0.9882, 0.7021], ["O", 0.6947, 0.3889, 0.6936], ["O", 0.8926, 0.6642, 0.8357], ["O", 0.7075, 0.709, 0.8974], ["Mg", 0.1633, 0.4593, 0.9091], ["O", 0.3713, 0.3836, 0.8176], ["O", 0.497, 0.985, 0.616], ["O", 0.3958, 0.4945, 0.6995], ["O", 0.9548, 0.0759, 0.7161], ["O", 0.8931, 0.4594, 0.6307], ["O", 0.5184, 0.3133, 0.7494], ["Mg", 0.9747, 0.5083, 0.8507], ["O", 0.1024, 0.3745, 0.855], ["Mg", 0.9881, 0.5261, 0.537], ["Mg", 0.6525, 0.1675, 0.5326], ["O", 0.6245, 0.6049, 0.9893], ["O", 0.6668, 0.7609, 0.5798], ["O", 0.4986, 0.9697, 0.8926], ["O", 0.9587, 0.122, 0.526], ["O", 0.6818, 0.135, 0.6875], ["Mg", 0.7098, 0.6398, 0.8405], ["O", 0.6968, 0.0006, 0.9466], ["O", 0.8641, 0.8389, 0.7278], ["Mg", 0.5323, 0.1183, 0.657], ["O", 0.2947, 0.559, 0.8887], ["Mg", 0.457, 0.6647, 0.6968], ["O", 0.1199, 0.1257, 0.4541], ["Mg", 0.2658, 0.6058, 0.5564], ["Mg", 0.8394, 0.5898, 0.7816], ["Mg", 0.2599, 0.2884, 0.8515], ["O", 0.9316, 0.7984, 0.5387], ["Mg", 0.2208, 0.7244, 0.6887], ["O", 0.6307, 0.6267, 0.4572], ["Mg", 0.1463, 0.9284, 0.8949], ["O", 0.5537, 0.7983, 0.7245], ["O", 0.207, 0.9982, 0.7531], ["Mg", 0.6574, 0.8808, 0.8945], ["O", 0.1892, 0.4627, 0.7535], ["O", 0.8783, 0.3665, 0.4595], ["Mg", 0.7166, 0.7331, 0.7217], ["O", 0.2614, 0.2859, 0.4821], ["O", 0.0432, 0.3591, 0.5399], ["O", 0.4411, 0.0266, 0.7063], ["O", 0.2336, 0.9203, 0.8405], ["Mg", 0.8663, 0.9573, 0.514], ["O", 0.4512, 0.2698, 0.6443]]}, "definitions": "The barrier for holes is the channel's valence edge less the insulator's, and that for electrons is the insulator's conduction edge less the channel's. By our own rule, the glass's valence edge passes over one filled level for every 20 anions, which in oxides usually puts it 0.2 to 0.7 eV under the highest, and with nitrogen can put it further. Its conduction edge passes over up to as many empty levels that are spread over fewer than ten atoms.", "run_times": ["r²SCAN and HSE06 on the channel's crystal in our DFT code (8 atoms): 227 s on 16 vCPUs (AMD EPYC).", "melt, quench and vibrations of the glass with PET-MAD, 6 runs (132 atoms): 2,167 to 2,276 s each on 4 vCPUs (AMD EPYC).", "r²SCAN relaxation of the glass in our DFT code, 6 runs (132 atoms): 111 to 925 s each on 16 vCPUs (AMD EPYC, Intel Xeon).", "levels of the glass in our DFT code, once with HSE06 and twice with dielectric-dependent PBE0, 6 runs (132 atoms): 323 to 548 s each on 16 vCPUs (AMD EPYC).", "melt and quench of the insulator on the channel with PET-MAD, 10 runs (260 atoms): 792 to 1,871 s each on 16 vCPUs (AMD EPYC, Intel Xeon).", "r²SCAN relaxation of the stack in our DFT code, 10 runs (260 atoms): 180 to 629 s each on 16 vCPUs (AMD EPYC, Intel Xeon)."]}